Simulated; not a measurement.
{"formula": "EuAg2InS4", "space_group": "I-42m", "property": "orbital make-up of the electronic states", "method": {"name": "r²SCAN, with Löwdin's projections of the states", "program": "our DFT code", "known_error": "In our tests on 61 crystals, our DFT code and VASP agreed within 0.05 eV on a centre and 1 point on a share nine times in ten, but another choice of orbitals often changes a share by 10 to 60% of itself, and typically moves a centre by 0.1 eV, or by 0.3 for an early metal's d and 0.7 for a metal's p."}, "notes": ["Our DFT code projects the states on free atoms' orbitals, made orthogonal by Löwdin's method, and our own script averages over energy, so counts and shares are approximate.", "A shell's centre is the mean energy of the middle 80% of its filled states, over all its element's atoms, and its marks are the means around their 10% and 90% points. Its count includes its share of the bonds, so a formally empty shell has one too.", "Energies are from the Fermi level, and states are counted down to −12 eV, or −17 for Eu 5d, In 5s, In 5p and S 3p. A shell may have gaps between its marks, so its centre is a mean and needn't be a level. Weight in a distant band can pull a mark far out, and the centre too.", "Densities of states are of both spins, and are converged to about 5%, except beside narrow peaks and in dips. Those at the Fermi level are averaged over about 0.1 eV, so beside a steep edge they take in its tail.", "The rest of the states lies in shells that aren't named, such as most elements' outer s, or in no orbital, as between the atoms. Most metals' empty p shells aren't projected on, so their neighbours' counts and shares take in part of that weight.", "The d shell of Eu is wide enough to take in part of the neighbours' states, so its weight in the filled states and at the Fermi level can be too high.", "These states are calculated without spin–orbit coupling, which would split Eu 4f and In 5p.", "The remaining notes are on the crystal's structure and ground state.", "r²SCAN puts Eu's filled 4f levels too high, which narrows the gap of a compound of divalent Eu or closes it, and its volume can be 5% too small.", "r²SCAN can choose the wrong magnetic order in a metal."], "caution": "The crystal's structure or ground state is in some doubt; see the notes after the results.", "structure": {"cell": {"a": 6.987, "c": 7.38}, "sites": [["Ag", "4d", 0, 0.5, 0.25], ["Eu", "2a", 0, 0, 0], ["In", "2b", 0, 0, 0.5], ["S", "8i", 0.202, 0.202, 0.3004]], "relaxed_in": "r²SCAN", "starting_structure": "a calculated one from the Alexandria database"}, "values": {"filled_shells": {"Ag 4d": {"electrons_per_atom": 9.7, "centre_eV": -4.18, "lower_mark_eV": -5.4, "upper_mark_eV": -2.4}, "Eu 5d": {"electrons_per_atom": 1.4, "centre_eV": null, "lower_mark_eV": null, "upper_mark_eV": -1.9}, "Eu 4f": {"electrons_per_atom": 6.7, "centre_eV": -0.39, "lower_mark_eV": -0.6, "upper_mark_eV": -0.2}, "In 5s": {"electrons_per_atom": 0.9, "centre_eV": -7.03, "lower_mark_eV": -13.6, "upper_mark_eV": -3.7}, "In 5p": {"electrons_per_atom": 1.6, "centre_eV": null, "lower_mark_eV": null, "upper_mark_eV": -2.2}, "S 3p": {"electrons_per_atom": 4.8, "centre_eV": -3.21, "lower_mark_eV": -5.7, "upper_mark_eV": -1.3}}, "states_at_the_fermi_level_per_eV_per_atom": 0.78, "mean_states_per_eV_per_atom_in_ranges_from_the_fermi_level": {"−1.5 to 0 eV": 0.81, "−0.3 to 0 eV": 1.13, "0 to 0.3 eV": 0.33, "0 to 1.5 eV": 0.091}, "shares_at_the_fermi_level_percent": {"Eu 4f": 68, "S 3p": 20, "Ag 4d": 7, "Eu 5d": 1, "the rest": 3}, "states_at_the_fermi_level_per_eV_per_atom_of_its_element": {"Ag 4d": 0.23, "Eu 5d": 0.077, "Eu 4f": 4.24, "In 5s": 0.012, "In 5p": 0.028, "S 3p": 0.31}}, "ground_state": {"method": "r²SCAN", "program": "our DFT code", "energy_above_hull_meV_per_atom": 40, "magnetic_order": "ferromagnetic", "kind_of_order_is_decided_in_this_method": false}, "notes_on_the_results": {"notes": ["Part of Eu 5d lies far down, among the s bands, which pull its lower mark down to −13.0 eV, and can pull its centre too, which comes out at −5.06 eV, so neither is given as a value.", "Part of In 5p lies far down, among the s bands, which pull its lower mark down to −13.0 eV, and can pull its centre too, which comes out at −6.58 eV, so neither is given as a value.", "Within 1.5 eV of the Fermi level the density of states, per eV and atom and averaged over about 0.1 eV, is highest (2.15) at −0.50 eV. It stays above half of that from −0.62 to −0.18 eV. Unaveraged, it is under 0.002, as in a gap or a very light band, from about +0.88 to +1.13 eV.", "The remaining notes are on the crystal's structure and ground state.", "The magnetic order is undecided, since the lowest states are too close to rank with confidence."]}, "run_times": {"this_property": ["Our DFT code, r²SCAN single point with density of states (8 atoms, 7×7×7 k-mesh, 13×13×13 k-mesh for the density of states, spin-polarised): 61 s on 16 vCPUs (Intel Xeon)."]}}